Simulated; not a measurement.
{"formula": "Sr3Ta2O8", "space_group": "R-3m", "property": "refractive index and optical absorption", "method": {"name": "r²SCAN by independent particles, moved to HSE06's gap, without excitons, local fields, phonons or spin–orbit coupling", "program": "dft", "known_error": "In our tests on 54 crystals with direct gaps over 1.2 eV, it missed the refractive index measured below the gap by 3% on average, while Abbe numbers were about a quarter too high, and absorption near the edge was often only half the measured."}, "notes": ["The onsets share the error of HSE06's gap. In our tests on 35 oxides of early transition metals to which it gave over 4 eV, HSE06's gap was always wider than the measured one, mostly an edge of absorption, by 1.0 eV on average.", "The remaining notes are on the crystal's structure and ground state.", "In a wide-gap oxide of Ti, V, Nb, Ta, Mo or W, the gap in r²SCAN is typically 0 to 15% below the measured edge of absorption, by our tests."], "values": {"refractive_index_at_long_wavelengths": 1.85, "electronic_permittivity": 3.44, "refractive_index_at_589_nm": 1.88, "refractive_index_at_589_nm_by_polarisation": {"across c": 1.87, "along c": 1.9}, "birefringence_at_long_wavelengths": 0.024, "birefringence_at_589_nm": 0.025, "abbe_number": 45, "onset_of_direct_absorption_at_1_per_μm_eV": 6.1, "onset_above_band_gap_eV": 0.36, "onset_of_direct_absorption_at_10_per_μm_eV": 7.04, "direct_absorption_at_589_nm_per_μm": 0, "efficiency_of_an_ideal_solar_cell_0.5_μm_thick_by_direct_absorption_percent": 0.0}, "structure": {"cell": {"a": 5.939, "c": 20.08}, "sites": [["Sr", "3a", 0, 0, 0], ["Sr", "6c", 0, 0, 0.1941], ["Ta", "6c", 0, 0, 0.4039], ["O", "6c", 0, 0, 0.3127], ["O", "18h", 0.1631, 0.8369, 0.1007]], "relaxed_in": "r²SCAN", "starting_structure": "a calculated one from the Alexandria database"}, "ground_state": {"method": "r²SCAN", "program": "dft", "energy_above_hull_meV_per_atom": 95, "magnetic_order": "none"}, "notes_on_the_results": {"notes": ["Every transition is moved up by 0.85 eV, which makes the least direct gap 5.74 eV, as in HSE06. That is also its band gap.", "The transition across r²SCAN's least direct gap, at Γ, is forbidden or nearly so: its Kane energy 2|p|²/m is under 0.01 eV. The first transition at that point whose mean Kane energy is 1 eV or more lies 0.31 eV higher.", "Direct absorption that is under 1 per μm, but can still matter in a thick piece, begins at the least direct gap of 5.74 eV.", "Some polarisation reaches 1 per μm at 6.07 eV, and at 6.34 eV all of them do, a spread of 0.26 eV. By axis, it is first reached at 6.07 eV across c and 6.34 eV along c.", "Up to 13 eV, the mean ε₂, smoothed, has peaks of 5.6 at 7.8 eV, 6.1 at 9.9 eV and 5.1 at 10.8 eV.", "The remaining notes are on the crystal's structure and ground state.", "Another structure of this formula, one from the Materials Project in space group C2/c, lies 27 meV per atom below the crystal."]}, "run_times": {"this_property": ["HSE06 single point with band energies (13 atoms, 25 k-points, bands at 4 k-points): 16 s on 16 vCPUs (AMD EPYC).", "r²SCAN single point with independent-particle optics, 2 runs (13 atoms, 108 k-points): 12 s (1 k-point for the optics, 52 empty bands) and 3.4 min (68 empty bands) on 4 vCPUs (AMD EPYC).", "Together these used 19 vCPU-minutes."]}}